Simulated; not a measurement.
{"formula": "Sr2Au2Sn", "space_group": "C2/c", "property": "optical response and colour of a metal", "method": {"name": "r²SCAN", "program": "dft", "known_error": "In our tests on 21 metals, its reflectance near 633 nm missed the measured one by 4 percentage points in the median, but by 19 to 28 in copper, TiN and AuAl₂, and in an earlier test by 38 in VN."}, "notes": ["The spectrum is that of independent particles, without local fields or spin–orbit coupling. The free electrons' damping isn't calculated, but taken as 0.1 eV. The transitions between bands are smeared by 0.1 eV, and their lifetimes, which would smooth peaks and dips, are left out.", "A reflectance is a flat surface's at normal incidence, and the colour is that of its mirror reflection in daylight. They and ε are means over polarisations. The film is free-standing and has that mean ε, and the sunlight is AM1.5G. The sphere is far smaller than the wavelength, and a value for a range is a mean over photon energy.", "r²SCAN puts the filled d bands of Au too high, so any transitions from them begin too low, in a true metal by some tenths of an eV.", "The lowest plasmon is taken as the first energy at which ε₁ rises through zero with an ε₂ under 2, or under 5 if that zero is sharp. The strongest peak of energy loss can lie far higher. Over 8 eV ε₁ often grazes zero, so the plasmon can be many eV wide, and another zero could have counted. Its energy hasn't been tested against measurement."], "structure": {"cell": {"a": 10.811, "b": 6.014, "c": 8.672, "beta": 105.32}, "sites": [["Sr", "8f", 0.1504, 0.145, 0.1504], ["Au", "8f", 0.1372, 0.3674, 0.4909], ["Sn", "4e", 0, 0.6678, 0.25]], "relaxed_in": "r²SCAN", "starting_structure": "a calculated one from the Alexandria database"}, "values": {"unscreened_plasma_energy_of_free_electrons_eV": 2.57, "least_unscreened_plasma_energy_over_polarisations_eV": 1.78, "polarisation_of_plasmon_and_onset": "in the direction in which the crystal conducts best", "lowest_plasmon_eV": 9.73, "interband_onset_eV": null, "reflectance_percent": {"450 nm": 53, "550 nm": 56, "633 nm": 57, "650 nm": 58}, "permittivity_at_633_nm": {"ε1": -6.2, "ε2": 13}, "interband_ε2": {"0.5 eV": 60, "0.75 eV": 56, "1 eV": 48, "1.25 eV": 29, "1.5 eV": 21, "2 eV": 13, "3 eV": 6.2, "5 eV": 5.4}, "plasmonic_quality_−ε1/ε2_at_633_nm": 0.47, "colour_CIELAB": {"L*": 80, "a*": 0, "b*": 3, "C*": 3}, "sunlight_absorbed_by_an_opaque_piece_percent": 40, "daylight_through_a_10_nm_film_percent": 35, "width_of_hyperbolic_range_eV": 0.0, "absorption_of_a_small_sphere_in_water_um2_per_um3": {"400 to 700 nm": 29, "700 to 1350 nm": 5.7}, "mean_interband_ε2_from_800_to_2500_nm": 43}, "ground_state": {"method": "r²SCAN", "program": "dft", "energy_above_hull_meV_per_atom": 21, "magnetic_order": "none"}, "notes_on_the_results": {"notes": ["The free electrons' plasma energy is 2.57 eV (3.4 at 34° from a, 2.2 at 50° from c and 1.8 along b). The plasmon is given for light polarised in the direction in which the crystal conducts best. That polarisation's ε₁ first rises through zero at 0.44 eV, but with an ε₂ of 71 that is too damped to count as a plasmon. The lowest zero that is sharp, or has little loss, is the plasmon at 9.73 eV.", "Up to 8 eV, the mean ε₂ of the transitions between bands has local peaks of 66 at 0.6 eV and 6.7 at 5.9 eV. For light polarised in the direction in which the crystal conducts best, the ε₂ of the transitions between bands is already over 1 at 0.3 eV, the lowest energy that is looked at, so no onset is given. A clear window, in which it stays under 1 just above the plasmon, is looked for only where the plasmon lies under 5 eV.", "At 633 nm, by axis, ε is −14 + 15i at 8° from c, −4.9 + 13i nearly perpendicular to the bc plane and 0.65 + 12i along b. Depending on the polarisation, the reflectance runs from 45 to 72%, a contrast of 27 points.", "Between 0.5 and 5 eV, a small sphere of it in water absorbs with its most prominent peak at 3.37 eV, where its cross-section for each volume is 59 μm² per μm³ and ε is −2.9 + 4.5i for the polarisation that absorbs most. The sphere's plasmon needs ε₁ near −3.5 and a small ε₂.", "From 4.26 eV to 5.85 eV, ε₁ is negative for one polarisation and positive for another, and that is the widest of several such stretches. But to count as hyperbolic it has to be larger in size than ε₂ in both, and no such range is 0.05 eV wide. Within that stretch it comes nearest at 5.57 eV, where ε is −0.97 + 4.6i at 31° from c and 1.2 + 5.8i along b.", "The remaining notes are on the crystal's structure and ground state.", "Another structure of this formula, one from Alexandria in space group Immm, lies 8 meV per atom below the crystal."]}, "run_times": {"this_property": ["r²SCAN single point with independent-particle optics (10 atoms, 240 k-points, 168 bands, k·p interpolation between the k-points): 63 s on 16 vCPUs (Intel Xeon)."]}}